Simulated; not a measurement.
{"formula": "K3RuO4F", "space_group": "I4/mcm", "property": "altermagnetism and spin splitting", "method": {"name": "r²SCAN", "program": "dft", "known_error": "Its classing of a given order agreed with a second analysis for all 137 antiferromagnets in our tests, so it is as sure as the calculated order and structure."}, "notes": ["The remaining notes are on the crystal's structure and ground state.", "r²SCAN can choose the wrong magnetic order, or give one to a crystal that really has none."], "caution": "The crystal's structure or ground state is in some doubt; see the notes after the results.", "structure": {"cell": {"a": 7.222, "c": 11.99}, "sites": [["K", "4a", 0, 0, 0.25], ["K", "8h", 0.1827, 0.6827, 0], ["Ru", "4b", 0, 0.5, 0.25], ["O", "16l", 0.1379, 0.6379, 0.3394], ["F", "4c", 0, 0, 0]], "relaxed_in": "r²SCAN", "starting_structure": "a calculated one from the Open Quantum Materials Database"}, "values": {"is_altermagnet": false, "largest_spin_moment_within_a_sphere_μB": 0.8}, "ground_state": {"method": "r²SCAN", "program": "dft", "energy_above_hull_meV_per_atom": 29, "magnetic_order": "antiferromagnetic"}, "notes_on_the_results": {"notes": ["In the calculated order, spins are opposed in all of the Ru–Ru pairs at 5.11 Å and in all at 6.00 Å. The real crystal's pattern can be another.", "It isn't an altermagnet, since an inversion takes one spin's atoms to the other's, which makes the two spins' bands the same at every k-point. None of the orders that were searched is one.", "The remaining notes are on the crystal's structure and ground state.", "Without a U, the gap in r²SCAN of a compound with moments on an open d shell can be several times too narrow.", "The ground state leaves out spin–orbit coupling, which is strong on Ru, and can change or remove the moments, and with them the order and any gap."]}}